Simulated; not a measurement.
{"compound": "Mn(C10H27Si3)(C9H21Si2)", "formula": "C19H48MnSi5", "g_per_mol": 472.0, "ligands_with_charges_guessed_from_their_bond_lengths": {"C10H27Si3": "C[Si](C)(C)[C-]([Si](C)(C)C)[Si](C)(C)C, bound by 1 C", "C9H21Si2": "C[Si](C)(C)C=C[CH-][Si](C)(C)C, bound by 3 C"}, "crystal": "The start is a measured structure (at 213 K, Chadha et al., 2014, doi:10.1021/om500101m; COD 4082778). As it's used here, it's in P-1 and is made of molecules, with 2 C19H48MnSi5 in a primitive cell.", "method": "Plane-wave PAW DFT in VASP 6.6.1, at 520 eV, without spin–orbit coupling. rev-vdW-DF2 relaxed the crystal, with its cell and in its starting symmetry unless a mode at Γ proved clearly unstable, and the free molecule. r²SCAN-D4, r²SCAN+rVV10 and, in all but the dearest crystals, PBE0-D4 are single points on those structures. The compound is taken to stay this crystal and to evaporate whole: melting, other crystal forms, the loss of a ligand and decomposition weren't calculated, so a value doesn't show that it can be sublimed. Each molecule is in a cube that keeps it over 9 Å from its images, with a dipole correction. The crystal's k-mesh is 2×2×2 for its energies, in a primitive cell of 10.7×11.4×13.2 Å, and repeats over at least 10.5 Å for its relaxation. PBE0's exact exchange is cut off at 7 Å in both phases. No larger or smaller molecule was tried in the vapour. Every method shares rev-vdW-DF2's harmonic vibrations. The crystal has no thermal expansion or disorder, which overstates the entropy of sublimation and the pressure. The gas is ideal, with one conformer and any mirror image. Above its melting point the real pressure is the liquid's, which is lower. The vibrations come from finite differences, of 0.007 Å in the gas and 0.007 Å in the crystal, in a cell of 146 atoms at one k-point, with Phonopy and no dipole–dipole correction. Imaginary modes count as real, and none as under 8 cm⁻¹. By our own approximation, each group that can turn has a weak further spring, so that its entropy tends to a free rotor's and doesn't grow without limit.", "known_errors": ["In a check against measurements, rev-vdW-DF2 met our marks for enthalpies and temperatures, but missed our mark for changes between like compounds. They're mostly halides, carbonyls, cyclopentadienyls and β-diketonates, with no amide or alkoxide. Some vibrations, single points and gases' shapes were redone after its first scores.", "On 69 measured crystals the enthalpy's mean error was 13% in rev-vdW-DF2, 13% in r²SCAN-D4, 19% in r²SCAN+rVV10 and 11% in PBE0-D4, with biases of +8%, +3%, +17% and +3%. Part of that is the measurements', as two of one compound differ by 13% on average, in the 39 that have several. In rev-vdW-DF2 the change between 92 like pairs was off by 14 kJ/mol (81% of its mean size), with the right sign in 40 of the 53 changes of 10 kJ/mol or more.", "On 29, the kelvins at which a measured pressure is reached were off by 8%, 12%, 8% and 12%, in that order of methods, and the pressures by a mean 1.0, 1.6, 1.0 and 1.7 powers of ten. For the 16 metal-organics, hypothetical packings included, log10 of the calculated pressure over the measured one averaged +1.2, +1.9, +0.1 and +2.4, and 9 M(acac)3's entropies of sublimation were 12 to 20% too high, which r²SCAN+rVV10's high enthalpies offset.", "Hypothetical packings were off by 24% in 25 enthalpies and 15% in 6 temperatures, in rev-vdW-DF2. The worst temperature, ZrBr4's, was off by -44%.", "A second DFT program, our DFT code, repeated 44 early crystals' static energies on the same structures. It differed by a mean 1.5% in r²SCAN+rVV10, but was always lower in rev-vdW-DF2: by 4 to 7% for compounds with carbon, and by up to 18% for halides.", "In small crystals, 680 eV (six tested) or finer grids (five) moved the static energies by 0.6% at most. Another 3 Å on the least vacuum and the mesh's least repeat (eleven) moved them by up to 0.3%, or 2% in SbI3. A larger cell for the vibrations moved six crystals' entropies by up to 1.6%, and their lowest optical modes by up to 7%, but in 39 whose first cell had forces of over 0.04 eV/Å it moved the entropy by up to 6%, and in 17 of those a low mode by 10 to 58%. ", "For a random 30 early molecules of over 35 atoms, a longer search of the gas's shapes, from another seed, gained at most 0.6 kJ/mol (0.3% of the static energy). "], "spin": {"net_unpaired_electrons": "5", "about": "The lowest that was found in r²SCAN, for the molecule in its starting shape. It's held in both phases, with the crystal's molecules parallel.", "others_in_kJ_per_mol_above_it": {"3": 113, "1": 206}}, "sublimation": [{"change": "Mn(C10H27Si3)(C9H21Si2), crystal → Mn(C10H27Si3)(C9H21Si2), gas", "static_energy_kJ_per_mol": {"rev-vdW-DF2": 140.5, "r²SCAN-D4": 122.2, "r²SCAN+rVV10": 138.6, "PBE0-D4": 120.0, "range": "20.5 kJ/mol, 16% of their mean size"}, "enthalpy_at_298_K_kJ_per_mol": {"rev-vdW-DF2": 137.4, "r²SCAN-D4": 119.1, "r²SCAN+rVV10": 135.6, "PBE0-D4": 117.0, "range": "20.4 kJ/mol, 16% of their mean size"}, "entropy_at_298_K_and_1_bar_J_per_mol_K": 253, "zero_point_change_kJ_per_mol": -2.6}], "vapour_pressure_over_the_crystal": {"°C": [25, 125, 175, 225], "log10_Pa": {"r²SCAN-D4": [-2.6, 2.6, 4.3, 5.6], "r²SCAN+rVV10": [-5.5, 0.4, 2.4, 3.9], "PBE0-D4": [-2.3, 2.9, 4.5, 5.9]}, "K_at_which_it_is_133_Pa_(1_Torr)": {"rev-vdW-DF2": 447, "r²SCAN-D4": 387, "r²SCAN+rVV10": 441, "PBE0-D4": 380, "range": "67 K, 16% of their mean size"}}, "parts_of_the_first_static_energy_kJ_per_mol": {"parting_the_rigid_molecules_in_rev-vdW-DF2": 143.9, "their_relaxing_in_the_gas_in_rev-vdW-DF2": -3.5, "the_D4_term_of_r²SCAN-D4": 92.7, "the_D4_term_of_PBE0-D4": 145.2}, "in_rev-vdW-DF2": {"mean_bonds_Å": {"measured": {"Mn–C": 2.269}, "relaxed_crystal": {"Mn–C": 2.222}, "gas": {"Mn–C": 2.216}}, "crystal": {"density_g_per_cm3": 1.122, "short_contacts_between_molecules_Å": {"H···H": 2.14, "C···H": 2.88, "C···C": 3.61}, "lowest_optical_modes_at_Γ_cm-1": "28 35 39 39 43 46 49 50 52 55 55 63", "space_group": "P-1", "hall_symbol": "-P 1", "cell_Å_and_degrees": [10.675, 11.362, 13.19, 74.299, 72.544, 68.591], "fractional_sites": "Mn 0.3948 0.6146 0.7176; Si 0.7246 0.5664 0.6584; Si 0.4336 0.2441 0.8199; Si 0.0875 0.7004 0.7395; Si 0.1947 0.7717 0.9046; Si 0.2351 0.9128 0.6615; C 0.8005 0.6793 0.5445; C 0.8592 0.4068 0.6879; C 0.6520 0.6419 0.7838; C 0.3461 0.2418 0.9670; C 0.3106 0.2532 0.7390; C 0.5815 0.0902 0.8082; C 0.1568 0.6215 0.6151; C 0.0452 0.5681 0.8532; C 0.9195 0.8309 0.7240; C 0.2640 0.6093 0.9896; C 0.0078 0.8412 0.9740; C 0.2896 0.8733 0.9239; C 0.2342 0.9092 0.5188; C 0.4055 0.9406 0.6444; C 0.0912 0.0611 0.7017; C 0.5374 0.4339 0.6557; C 0.5906 0.5402 0.6094; C 0.5008 0.3850 0.7661; C 0.2194 0.7609 0.7596; H 0.8464 0.6369 0.4707; H 0.8811 0.7027 0.5639; H 0.7198 0.7705 0.5256; H 0.8116 0.3358 0.7452; H 0.9377 0.4139 0.7227; H 0.9125 0.3674 0.6131; H 0.5892 0.7432 0.7656; H 0.7364 0.6405 0.8166; H 0.5885 0.5910 0.8502; H 0.3198 0.1518 0.0032; H 0.2503 0.3227 0.9800; H 0.4150 0.2471 0.0122; H 0.3619 0.2503 0.6531; H 0.2212 0.3411 0.7428; H 0.2707 0.1703 0.7700; H 0.6360 0.0854 0.7232; H 0.5448 0.0054 0.8419; H 0.6577 0.0822 0.8527; H 0.1694 0.6895 0.5384; H 0.0851 0.5727 0.6134; H 0.2575 0.5456 0.6158; H 0.1385 0.4858 0.8632; H 0.9965 0.5993 0.9318; H 0.9732 0.5323 0.8341; H 0.8744 0.8802 0.7939; H 0.8430 0.7905 0.7181; H 0.9329 0.9042 0.6509; H 0.3768 0.5669 0.9625; H 0.2156 0.5382 0.9909; H 0.2439 0.6219 0.0737; H 0.9619 0.9400 0.9338; H 0.9424 0.7840 0.9771; H 0.0023 0.8446 0.0582; H 0.2541 0.9753 0.8864; H 0.4020 0.8362 0.8933; H 0.2708 0.8695 0.0117; H 0.3166 0.8259 0.4880; H 0.2544 0.9968 0.4652; H 0.1354 0.9071 0.5103; H 0.4253 0.9463 0.7198; H 0.4922 0.8637 0.6083; H 0.4074 0.0319 0.5879; H 0.9893 0.0570 0.7025; H 0.1072 0.1476 0.6439; H 0.0865 0.0747 0.7826; H 0.5063 0.3974 0.6007; H 0.6021 0.5703 0.5216; H 0.5415 0.4123 0.8213"}, "gas": {"Mn(C10H27Si3)(C9H21Si2)": {"search": "The learned potential OrbMol-v2 relaxed 40 shaken starts, with any groups turned, and no other isomer tried. DFT relaxed the shape that it has in the crystal's start, and the potential's lowest. They ended within 0.3 kJ/mol.", "ligand_atoms_at_bonding_distance": "Mn has 4 C", "dipole_D_in_r²SCAN": 1.12, "symmetry_within_0.3_Å": {"symmetry_number": 1, "is_chiral": true}, "lowest_modes_cm-1": "24 35 43 48 52 54 55 66 72 73 82 89", "structure_Å": "Mn -0.350 0.081 0.329; Si -0.912 2.075 2.848; Si -1.973 2.620 -2.225; Si 0.064 -2.148 -1.641; Si 2.638 -0.680 -0.604; Si 1.027 -2.586 1.318; C -1.107 1.383 4.586; C -1.652 3.805 2.752; C 0.938 2.223 2.470; C -0.475 3.023 -3.290; C -3.047 1.317 -3.059; C -2.992 4.196 -2.019; C -1.821 -2.147 -1.377; C 0.293 -1.152 -3.235; C 0.565 -3.927 -2.042; C 2.476 0.998 -1.470; C 3.660 -1.814 -1.726; C 3.752 -0.324 0.885; C -0.587 -3.543 1.580; C 1.275 -1.684 2.964; C 2.401 -3.882 1.175; C -2.219 1.320 0.358; C -1.843 0.933 1.681; C -1.416 2.034 -0.543; C 0.961 -1.411 -0.154; H -2.171 1.324 4.868; H -0.600 2.028 5.321; H -0.678 0.373 4.675; H -1.626 4.195 1.722; H -1.101 4.511 3.395; H -2.704 3.797 3.077; H 1.448 1.247 2.497; H 1.418 2.857 3.236; H 1.146 2.693 1.494; H -0.788 3.500 -4.232; H 0.110 2.126 -3.547; H 0.202 3.723 -2.772; H -3.921 1.048 -2.443; H -2.487 0.393 -3.271; H -3.432 1.703 -4.018; H -3.880 4.011 -1.394; H -3.335 4.583 -2.992; H -2.402 4.988 -1.530; H -2.141 -2.750 -0.516; H -2.303 -2.566 -2.278; H -2.240 -1.132 -1.254; H -0.065 -0.117 -3.120; H 1.333 -1.112 -3.589; H -0.310 -1.622 -4.031; H 1.642 -4.002 -2.255; H 0.019 -4.269 -2.938; H 0.334 -4.628 -1.225; H 1.994 1.749 -0.820; H 1.903 0.951 -2.406; H 3.482 1.382 -1.712; H 3.852 -2.783 -1.240; H 3.178 -2.016 -2.695; H 4.637 -1.345 -1.934; H 3.999 -1.218 1.476; H 3.321 0.426 1.565; H 4.701 0.090 0.503; H -1.442 -2.866 1.744; H -0.479 -4.158 2.490; H -0.844 -4.222 0.753; H 2.193 -1.081 3.008; H 0.420 -1.022 3.183; H 1.325 -2.428 3.778; H 2.294 -4.493 0.266; H 2.361 -4.561 2.044; H 3.405 -3.430 1.156; H -3.141 0.875 -0.050; H -2.553 0.265 2.189; H -0.547 2.566 -0.109"}}}, "run_times": ["r²SCAN single point on a molecule, to choose its spin, in VASP, 3 runs (73 atoms): 142 to 372 s each on 32 vCPUs (AMD EPYC, Intel Xeon).", "rev-vdW-DF2 relaxation of a crystal and its cell in VASP (146 atoms): 763 s on 16 vCPUs (AMD EPYC).", "rev-vdW-DF2 force constants of a crystal by finite differences in VASP, 6 runs (146 atoms): 3,640 to 6,680 s each on 16 vCPUs (AMD EPYC).", "phonons and free energies from the force constants, in Phonopy (146 atoms): 5 s on 4 vCPUs (Intel Xeon).", "single points on a crystal, up to r²SCAN+rVV10, in VASP (146 atoms): 2,442 s on 16 vCPUs (AMD EPYC).", "single points on a crystal, up to PBE0, in VASP (146 atoms): 19,428 s on 32 vCPUs (AMD EPYC).", "rev-vdW-DF2 single point on a molecule in its crystal's shape, in VASP (73 atoms): 2,639 s on 32 vCPUs (AMD EPYC).", "a search of a molecule's shapes, with the learned potential OrbMol-v2 (73 atoms): 334 s on 8 vCPUs (AMD EPYC).", "rev-vdW-DF2 relaxation of a molecule in VASP, 2 runs (73 atoms): 2,222 to 3,115 s each on 32 vCPUs (AMD EPYC).", "rev-vdW-DF2 force constants of a molecule by finite differences in VASP, 34 runs (73 atoms): 2,351 to 6,404 s each on 32 vCPUs (AMD EPYC, Intel Xeon).", "single points on a molecule, up to r²SCAN+rVV10, in VASP (73 atoms): 4,381 s on 32 vCPUs (AMD EPYC).", "single points on a molecule, up to PBE0, in VASP (73 atoms): 5,589 s on 32 vCPUs (Intel Xeon)."]}